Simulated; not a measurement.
{"formula": "TlReO2F4", "space_group": "P-42_1m", "property": "refractive index and optical absorption", "method": {"name": "r²SCAN+rVV10 by independent particles, moved to HSE06's gap, without excitons, local fields, phonons or spin–orbit coupling", "program": "dft", "known_error": "In our tests on 54 crystals with direct gaps over 1.2 eV, it missed the refractive index measured below the gap by 3% on average, while Abbe numbers were about a quarter too high, and absorption near the edge was often only half the measured."}, "notes": ["Local fields would lower the index and the absorption most for light polarised perpendicular to its layers. In our tests on four layered semiconductors, that index less the one within the layers was 0.2 to 0.6 too high, so a large birefringence may be half the real one, and a small one many times too small or of the wrong sign. If p, d or f levels of Tl and Re form a band edge, spin–orbit coupling mixes them, which can brighten a weak or forbidden transition, though not one that parity forbids.", "The onsets share the error of HSE06's gap. In our tests on 25 oxides of early transition metals to which it gave 2 to 4 eV, HSE06 missed the measured gap, mostly an edge of absorption, by 0.4 eV on average, and was usually too wide.", "In our tests on five halides of Tl or Pb, HSE06's gap with the coupling was 0.4 to 1.0 eV narrower than the measured one.", "Coordinates of k are in the reciprocal axes of the conventional cell.", "The remaining notes are on the crystal's structure and ground state.", "The gap of a halide in r²SCAN+rVV10 is typically 25 to 35% too narrow, by our tests.", "With spin–orbit coupling a gap in r²SCAN+rVV10 is usually too narrow, so it needn't be nearer the real one than the gap without."], "caution": "Some of these results are doubtful; see the notes after them.", "values": {"refractive_index_at_long_wavelengths": 1.82, "electronic_permittivity": 3.31, "refractive_index_at_589_nm": 1.87, "refractive_index_at_589_nm_by_polarisation": {"across c": 1.88, "along c": 1.84}, "birefringence_at_long_wavelengths": 0.032, "birefringence_at_589_nm": 0.039, "abbe_number": 24, "onset_of_direct_absorption_at_1_per_μm_eV": 3.92, "onset_above_band_gap_eV": 0.11, "onset_of_direct_absorption_at_10_per_μm_eV": 4.92, "direct_absorption_at_589_nm_per_μm": 0, "efficiency_of_an_ideal_solar_cell_0.5_μm_thick_by_direct_absorption_percent": 0.1}, "structure": {"cell": {"a": 5.24, "c": 10.127}, "sites": [["Tl", "2c", 0, 0.5, 0.0903], ["Re", "2c", 0, 0.5, 0.6778], ["O", "4e", 0.1786, 0.6786, 0.5752], ["F", "4e", 0.1664, 0.6664, 0.8358], ["F", "4e", 0.251, 0.751, 0.2896]], "relaxed_in": "r²SCAN+rVV10", "starting_structure": "a guess, made by putting other elements into another crystal's structure, and relaxing or resizing it with learned potentials"}, "ground_state": {"method": "r²SCAN+rVV10", "program": "dft", "energy_above_hull_meV_per_atom": 23, "magnetic_order": "none"}, "notes_on_the_results": {"notes": ["Every transition is moved up by 0.81 eV, which makes the least direct gap 3.89 eV, as in HSE06. The band gap in HSE06 is 3.80 eV, and without phonons nothing is absorbed between the two.", "The transition across r²SCAN+rVV10's least direct gap, at a point near k = (0.31, 0, 0.49), is forbidden or nearly so: its Kane energy 2|p|²/m is under 0.01 eV. The first transition at that point whose mean Kane energy is 1 eV or more lies 1.86 eV higher.", "The polarisations' onsets lie close together: their spread, from where one reaches 1 per μm to where all do, is 0.06 eV.", "Up to 11 eV, the mean ε₂, smoothed by 0.1 eV, has peaks of 1.4 at 5.1 eV, 6.3 at 5.9 eV, 7.1 at 6.4 eV and 3.6 at 9.7 eV.", "Spin–orbit coupling, which is left out, narrows the least direct gap by 0.16 eV, and may move the onsets by as much."]}, "run_times": {"this_property": ["HSE06 single point with band energies (16 atoms, 75 k-points, bands at 7 k-points): 38 s on 16 vCPUs (AMD EPYC).", "r²SCAN+rVV10 single point with independent-particle optics (16 atoms, 64 k-points, 134 bands, k·p interpolation between the k-points): 75 s on 4 vCPUs (Intel Xeon).", "r²SCAN+rVV10 single point with independent-particle optics (16 atoms, 64 k-points, 1 k-point for the optics, 38 empty bands): 24 s on 4 vCPUs (AMD EPYC).", "Together these used 17 vCPU-minutes."]}}